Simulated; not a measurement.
{"formula": "Bi3SbTe6", "space_group": "R-3m", "property": "a dopant's or impurity's charge states, levels and formation energy", "of": {"defect": "B on Te's site", "site": ["Te", "3a", 0, 0, 0]}, "series": ["Guests on Te's site in Bi3SbTe6 (R-3m)", "B on Te's site in different crystals"], "results": {"r²SCAN+rVV10": {"method": {"name": "r²SCAN+rVV10 supercell at one k-point, searched from several starting structures in PBEsol, corrected for its size, and set against HSE06's band edges, with the energies of the states that are stable or nearly so from a larger supercell of 120 atoms at four k-points", "program": "VASP 6.6.1 for the supercells and the alignment of the band edges, and our DFT code for the host's permittivities, gap in HSE06 and competing phases, with our own scripts for the search, the relaxations and the size correction", "known_error": "As it's run here, against 16 measured levels of s and p elements on a site (12 in Si or Ge), this method was 0.09 eV off on average, or 7% of the gap (34% at worst), where guessing mid-gap is 31% off. That passed our mark. It gave no value for 2 more. For impurities of all sorts it missed our pass mark in Ge, since it lacked over a fifth of the levels and it often mistook the change from one guest to another: 29 levels were 24% of the gap off on average, and mostly too high. The tests of the method as it's run here weren't blind: the calculation, and our rules for which values count, were refined after results on those cases had been seen, though nothing was fitted to them. Formation energies were checked only for 8 interstitial 3d metals in Si, and were 0.43 eV (16%) from measured ones on average, and mostly too low.", "formation_energies": "They are VASP's, all raised by 0.02 eV, which is our DFT code's difference from it on single points at a charge of −3, each with its own elements. That is because VASP's PAW files here are lighter."}, "values": {"host_band_gap_in_HSE06_eV": 0.7, "stable_charges": [5, -3], "further_charges_may_be_stable": true, "transition_levels": [{"charges": "+5/-3", "below_conduction_band_eV": 0.39}], "formation_energy_with_fermi_level_at_valence_band_top_eV": {"+5": 2.46, "+4": 2.81, "+3": 3.1, "+2": 3.47, "+1": 3.75, "-3": 4.97}, "formation_energy_with_fermi_level_in_mid_gap_eV": 3.92, "growth_for_these_energies": {"favours_the_defect": "most", "chemical_potentials_from_elements_at_0_K_eV": {"B": 0.0, "Te": -0.22}, "in_equilibrium_with": ["elemental Sb", "solid B₆Sb (structure by analogy)", "solid Sb₂Te₃ from the Materials Project"]}, "capture_of_a_carrier": {"charge_before": 5, "captures": "electron", "zero_phonon_line_eV": 0.36}}, "bader_charges": {"method": "Bader's partition of r²SCAN+rVV10's density in our DFT code, on VASP's structures and spins, in units of e. They are usually much smaller than formal charges.", "by_the_cell's_charge": {"+5": {"guest": -0.05, "atom_that_it_replaces": -0.66, "nearest_neighbours": [{"element": "Sb", "count": 1, "mean_charge": 0.55, "in_the_perfect_crystal": 0.58}, {"element": "Te", "count": 3, "mean_charge": -0.36, "in_the_perfect_crystal": -0.6}]}, "−3": {"guest": -0.88, "atom_that_it_replaces": -0.66, "nearest_neighbours": [{"element": "Bi", "count": 6, "mean_charge": 0.67, "in_the_perfect_crystal": 0.75}]}}}, "second_code": {"method": "Our DFT code repeated the stable states in r²SCAN+rVV10 as single points on VASP's structures and spins, with its own PAW files and its own energies of the elements. It then searched each for a lower electronic state, with the spin free and the atoms held. The structures, the band edges, any change in a larger supercell and any hydrogen-like estimate are taken from the first calculation, so those aren't checked.", "levels_above_valence_band": {"(+5/−3)": {"difference_as_percent_of_the_gap": 1.6}}, "formation_energy_from_the_elements_in_mid_gap": {"VASP_eV": 4.12, "dft_eV": 4.14, "difference_as_percent": 0.5}, "search_by_charge": {"+5": "It found no state more than 0.05 eV lower.", "−3": "It found no state more than 0.05 eV lower."}}}, "HSE06": {"method": {"name": "HSE06 supercell at one k-point, with the atoms relaxed from where r²SCAN+rVV10 left them after a search in PBEsol, and corrected for its size, with r²SCAN+rVV10's changes of energy in a larger supercell of 120 atoms at four k-points", "program": "Our DFT code, after the semilocal runs in VASP 6.6.1, with our own scripts for the search, the relaxations and the size correction", "known_error": "As it's run here, against 18 measured levels of s and p elements on a site (13 in Si or Ge), this method was 0.08 eV off on average, or 9% of the gap (36% at worst), and mostly too high, where guessing mid-gap is 32% off. That passed our mark. For impurities of all sorts it missed our pass mark in Ge, since it lacked over a fifth of the levels and it often mistook the change from one guest to another: 30 levels were 24% of the gap off on average, and mostly too high. The tests of the method as it's run here weren't blind: the calculation, and our rules for which values count, were refined after results on those cases had been seen, though nothing was fitted to them."}, "values": {"host_band_gap_eV": 0.72, "stable_charges": [5, 1, -3], "further_charges_may_be_stable": true, "transition_levels": [{"charges": "+5/+1", "above_valence_band_eV": 0.38, "below_conduction_band_eV": 0.34}, {"charges": "+1/-3", "above_valence_band_eV": 0.41}]}}, "DD-RSH-CAM": {"method": {"name": "DD-RSH-CAM supercell at one k-point, with the atoms relaxed from where r²SCAN+rVV10 left them after a search in PBEsol, and corrected for its size, with r²SCAN+rVV10's changes of energy in a larger supercell of 120 atoms at four k-points", "program": "Our DFT code, after the semilocal runs in VASP 6.6.1, with our own scripts for the search, the relaxations and the size correction", "known_error": "As it's run here, against 16 measured levels of s and p elements on a site (13 in Si or Ge), this method was 0.10 eV off on average, or 10% of the gap (42% at worst), and mostly too high, where guessing mid-gap is 31% off. That passed our mark. It gave no value for 2 more. For impurities of all sorts it missed our pass mark in Ge, since it lacked over a fifth of the levels and it often mistook the change from one guest to another: 30 levels were 23% of the gap off on average, and mostly too high. The tests of the method as it's run here weren't blind: the calculation, and our rules for which values count, were refined after results on those cases had been seen, though nothing was fitted to them."}, "values": {"host_band_gap_eV": 0.56, "stable_charges": [5, 1, -3], "further_charges_may_be_stable": true, "transition_levels": [{"charges": "+5/+1", "above_valence_band_eV": 0.24}, {"charges": "+1/-3", "above_valence_band_eV": 0.26, "below_conduction_band_eV": 0.3}]}}}, "formation_energy_from_the_elements_in_mid_gap": {"about": "The guest comes from its element at 0 K, and any atom that it replaces returns to its own, so no compound limits their chemical potentials. The Fermi level is in the middle of HSE06's gap, and each method has its own lowest charge there. The elements have r²SCAN's structures and magnetic orders in each method, but for weak moments and moves worth under 0.05 eV, and any change that r²SCAN found in a larger supercell is added in each. Unless it's noted otherwise, the r²SCAN and rev-vdW-DF2 values are VASP's, shifted by our DFT code's difference from it on single points in r²SCAN. The HSE06 value comes from the same code and supercells as its levels, with no dispersion forces. The rev-vdW-DF2 value comes from single points in VASP on r²SCAN's structures and spins, at each charge within 0.5 eV of the lowest in r²SCAN. HSE06's and rev-vdW-DF2's formation energies haven't been checked against measurements. The charge in mid-gap is −3 in r²SCAN+rVV10, +5 in HSE06, −3 in rev-vdW-DF2.", "r²SCAN+rVV10": {"program": "VASP, shifted towards our DFT code", "charge": -3, "energy_eV": 4.14}, "HSE06": {"program": "our DFT code", "charge": 5, "energy_eV": 3.88, "by_charge_with_fermi_level_at_valence_band_top_eV": {"+5": 2.08, "+1": 3.6, "−3": 5.23}}, "rev-vdW-DF2": {"program": "VASP, shifted towards our DFT code", "charge": -3, "energy_eV": 3.94}, "agreement": {"on_the_sign": "they agree", "spread_eV": 0.26, "spread_as_percent_of_the_mean_size": 7}}, "explaining_quantities": {"about": "These are for the first supercell, and the charges that came out stable, except those whose energy is only an estimate. Each functional relaxes from the last one's structure, and stops once it's predicted to gain under 8 meV more (16 in r²SCAN, after its first step), so distances may be a few hundredths of an Å off its own minimum, or still the last one's. One k-point can split bonds that should be equal, by as much as 6% for a soft centre in a narrow gap, and so a splitting of that size doesn't show a real distortion. A guest's move off its site may be false too. Orbitals are Kohn–Sham ones at the supercell's one k-point, which misses the band edges, and count from that functional's own valence-band top with no correction for the cell's charge, so they aren't transition levels. The nearest atoms needn't all be bonded.", "host_band_edges_on_r²SCAN+rVV10's_structure_with_the_mean_potentials_aligned": {"r²SCAN+rVV10": {"valence_band_top_eV": 0.0}, "HSE06": {"valence_band_top_eV": -0.16, "conduction_band_bottom_eV": 0.54}}, "host_static_permittivity_in_r²SCAN_principal_values": [25.4, 127.7, 127.7], "r²SCAN+rVV10": {"moments_and_shares": "within VASP's atomic spheres", "nearest_atoms_of_the_replaced_atom_Å": {"Bi": [3.25, 3.25, 3.26, 3.26, 3.26, 3.26]}, "by_charge": {"+5": {"nearest_atoms_Å": {"Te": [2.28, 2.29, 2.3], "Sb": [2.29], "Bi": [3.75, 3.79]}, "guest_off_its_site_Å": 5.03, "largest_move_of_a_host_atom_Å": 0.87, "the_cell's_moment_μB": 0, "highest_filled_orbital": {"eV": -0.35, "percent_on_the_guest": 0}, "lowest_empty_orbital": {"eV": 0.58, "percent_on_the_guest": 3}}, "-3": {"nearest_atoms_Å": {"Bi": [2.71, 2.72, 2.73, 2.73, 2.74, 2.77]}, "guest_off_its_site_Å": 0.0, "largest_move_of_a_host_atom_Å": 0.55, "the_cell's_moment_μB": 0, "highest_filled_orbital": {"eV": -0.4, "percent_on_the_guest": 4}, "lowest_empty_orbital": {"eV": 0.87, "percent_on_the_guest": 0}}}}, "HSE06": {"moments_and_shares": "Hirshfeld's and Voronoi's, in our DFT code", "nearest_atoms_of_the_replaced_atom_Å": {"Bi": [3.24, 3.24, 3.26, 3.26, 3.26, 3.26]}, "by_charge": {"+5": {"nearest_atoms_Å": {"Sb": [2.27], "Te": [2.27, 2.28, 2.29], "Bi": [3.75, 3.79]}, "guest_off_its_site_Å": 5.04, "largest_move_of_a_host_atom_Å": 0.88, "the_cell's_moment_μB": 0, "highest_filled_orbital": {"percent_on_the_guest": 0}, "lowest_empty_orbital": {"eV": 0.96, "percent_on_the_guest": 2}}, "+1": {"nearest_atoms_Å": {"Te": [2.29, 2.29, 2.31], "Sb": [2.32], "Bi": [3.97, 3.98]}, "guest_off_its_site_Å": 5.12, "largest_move_of_a_host_atom_Å": 1.32, "the_cell's_moment_μB": 0, "highest_filled_orbital": {"eV": 0.06, "percent_on_the_guest": 2}, "lowest_empty_orbital": {"eV": 1.12, "percent_on_the_guest": 0}}, "-3": {"nearest_atoms_Å": {"Bi": [2.69, 2.7, 2.72, 2.72, 2.72, 2.75]}, "guest_off_its_site_Å": 0.0, "largest_move_of_a_host_atom_Å": 0.56, "the_cell's_moment_μB": 0, "highest_filled_orbital": {"eV": -0.4, "percent_on_the_guest": 5}, "lowest_empty_orbital": {"eV": 1.09, "percent_on_the_guest": 1}}}}, "DD-RSH-CAM": {"moments_and_shares": "Hirshfeld's and Voronoi's, in our DFT code", "nearest_atoms_of_the_replaced_atom_Å": {"Bi": [3.25, 3.25, 3.26, 3.26, 3.26, 3.26]}, "by_charge": {"+5": {"nearest_atoms_Å": {"Te": [2.28, 2.28, 2.29], "Sb": [2.28], "Bi": [3.75, 3.8]}, "guest_off_its_site_Å": 5.04, "largest_move_of_a_host_atom_Å": 0.88, "the_cell's_moment_μB": 0, "highest_filled_orbital": {"eV": -0.37, "percent_on_the_guest": 0}, "lowest_empty_orbital": {"eV": 0.75, "percent_on_the_guest": 3}}, "+1": {"nearest_atoms_Å": {"Te": [2.3, 2.3, 2.32], "Sb": [2.33], "Bi": [3.97, 3.98]}, "guest_off_its_site_Å": 5.11, "largest_move_of_a_host_atom_Å": 1.31, "the_cell's_moment_μB": 0, "highest_filled_orbital": {"eV": 0.03, "percent_on_the_guest": 2}, "lowest_empty_orbital": {"eV": 0.92, "percent_on_the_guest": 0}}, "-3": {"nearest_atoms_Å": {"Bi": [2.7, 2.71, 2.73, 2.73, 2.73, 2.76]}, "guest_off_its_site_Å": 0.0, "largest_move_of_a_host_atom_Å": 0.55, "the_cell's_moment_μB": 0, "highest_filled_orbital": {"eV": -0.42, "percent_on_the_guest": 6}, "lowest_empty_orbital": {"eV": 0.95, "percent_on_the_guest": 1}}}}}, "structure": {"host": {"relaxed_in": "r²SCAN+rVV10", "relaxed_by": "our DFT code", "cell": {"a": 8.738, "c": 31.27}, "sites": [["Bi", "18h", 0.1658, 0.8342, 0.7317], ["Sb", "6c", 0, 0, 0.3973], ["Te", "3a", 0, 0, 0], ["Te", "6c", 0, 0, 0.2124], ["Te", "9e", 0.5, 0, 0], ["Te", "18h", 0.162, 0.838, 0.5479]], "starting_structure": "an ordered model of a disordered alloy, made by putting other elements into a structure from the Materials Project or the Crystallography Open Database and relaxing it with the learned potential PET-OMat"}, "defect_in_r²SCAN+rVV10": {"supercell_vectors_Å": [[-4.369, -2.523, -10.423], [8.738, 5.045, -10.423], [0.0, -15.135, 0.0]], "the_16_nearest_atoms_from_the_guest_by_charge_Å": {"+5": [["Te", -1.91, 1.13, 0.55], ["Te", 1.9, 1.14, 0.55], ["Sb", -0.01, -0.03, -2.29], ["Te", 0.0, -2.23, 0.55], ["Bi", 2.2, -1.3, 2.74], ["Bi", -2.28, -1.34, 2.71], ["Bi", -0.05, 2.4, 2.94], ["Te", 2.24, -1.37, -3.28], ["Te", -2.26, -1.39, -3.36], ["Te", -0.01, 2.54, -3.5], ["Te", -0.03, -0.09, 4.55], ["Bi", -4.37, -0.03, -1.44], ["Bi", 4.39, -0.01, -1.41], ["Bi", 2.21, -3.87, -1.37], ["Bi", -2.25, 3.75, -1.63], ["Bi", -2.2, -3.89, -1.41]], "-3": [["Bi", 1.87, 1.09, 1.63], ["Bi", -1.88, -1.08, -1.63], ["Bi", 1.89, -1.09, -1.64], ["Bi", -0.01, -2.19, 1.64], ["Bi", 0.0, 2.19, -1.64], ["Bi", -1.91, 1.11, 1.66], ["Te", 4.41, -0.01, 0.0], ["Te", 2.2, 3.83, 0.0], ["Te", 2.16, 1.25, -3.64], ["Te", -2.2, -3.83, 0.0], ["Te", -4.41, 0.01, 0.0], ["Te", -2.17, -1.25, 3.65], ["Te", 2.21, -3.84, 0.0], ["Te", 2.18, -1.25, 3.65], ["Te", -0.02, -2.52, -3.65], ["Te", -2.19, 1.25, -3.64]]}}}, "notes": {"on all the methods": ["Charges from +5 to −3 were calculated, in a supercell of 60 atoms whose images lie 11.6 Å apart. There, at one mean-value k-point, away from Γ, VASP relaxed 180 defect structures with PBEsol, and then, with r²SCAN+rVV10, the best at each charge that the defect held. A relaxation stops, often at its first step in the second functional, once it is predicted to gain under 4 meV more in the first or 8 meV in the second (16 after its first step), and that gain is counted. One that runs out of steps may have up to 50 meV left. The size correction (after Kumagai and Oba) uses a static permittivity of 25 to 128 by axis. Of the structures in PBEsol, 28 began from random distortions on the reported site, at charges of +5, +4 and −3, and three of these came to no usable end. Where PBEsol left other forms near the best there, the lowest few were relaxed in r²SCAN+rVV10 too. Last, ten in PBEsol began from the best structure of a nearby charge, which led to a lower state at a charge of +3, +2, +1 and −1. That stage, with its finds carried to nearby charges, lowered the first supercell's own state by 0.50 eV at +3, 0.52 eV at +2, 0.48 eV at +1 and 0.33 eV at −1. Since the first supercell's size can decide between close structures, three more of them, at charges of +5 and −3, were relaxed in r²SCAN+rVV10 in a larger one too. No clearly lower state came of that. Each of three sites of Te had its own search through the charges. The numbers here are for the site Te1, on which the defect costs least in r²SCAN+rVV10, to within 0.05 eV, at a charge of +5. Of the four sites that Te has, only three were calculated.", "The levels on the other sites are only for information, and are from r²SCAN+rVV10's energies in the first supercell, counted from HSE06's valence-band top. On Te3 it costs 0.17 eV less in mid-gap, and has (0/−1) shallow, under 0.01 eV from the valence-band top by a hydrogen-like model; (−1/−2) shallow, under 0.01 eV from the valence-band top by a hydrogen-like model; (−2/−3) shallow, under 0.01 eV from the valence-band top by a hydrogen-like model. On Te2 it costs 0.05 eV less in mid-gap, and has (+5/−1) at 0.33 eV; (−1/−3) at 0.53 eV.", "At a charge of −1 the larger supercell changed the energy by far more than is usual, so the two cells may have relaxed to different structures, and the energies and levels there are less sure.", "Only the nearest neighbours are listed, so longer bonds may be left out.", "An element's sites are numbered in the order in which the structure lists them.", "Every value leaves out spin–orbit coupling, which in r²SCAN+rVV10 narrows the host's gap by 0.46 eV (84%).", "The host was relaxed with its symmetry kept. On a coarser k-mesh that both codes took, VASP's gap with the supercell's PAW files differs from our DFT code's in HSE06 by −0.063 eV (−9.0%), and in DD-RSH-CAM by −0.051 eV (−9.0%). The conduction-band bottom is set by our DFT code's gap, so depths below it from VASP's cells would change by as much against VASP's own.", "DD-RSH-CAM's share of exact exchange comes from the electronic permittivity in r²SCAN, and wasn't made self-consistent. Fitted to the screening in the random-phase approximation on r²SCAN's bands, its inverse range is 1.16 Å⁻¹.", "Spin–orbit coupling closes the host's gap in r²SCAN, or nearly does, and may invert its bands, so that gap's change may understate how far the edges move.", "The search can still miss a lower structure. In 91 settled defects of a random sample, twelve further random starting structures at each charge that they held lowered the least energy at some Fermi level by over 0.1 eV in 11, in r²SCAN's first supercell. The median of those falls was 0.4 eV (17% of the gap), and the largest 1.9 eV. Counting unstable charges too, 27 of 424 states fell by over 0.1 eV. This record's values include no such further random structures.", "At a charge of +1 and −1, the search's last stage replaced its earlier state, for a gain of under 0.5 eV. That earlier state could still be the lower in a larger supercell or a hybrid.", "To scale any error here, 0.1 eV is 14% of this crystal's gap in HSE06. The tests and other runs of ours that the methods' notes cite mostly used earlier builds of the programs."], "on r²SCAN+rVV10": ["Aligned by the mean electrostatic potential, HSE06's valence-band top lies 0.16 eV below r²SCAN+rVV10's, and its conduction-band bottom level with r²SCAN+rVV10's, whose gap is 0.53 eV with the supercell's settings. Unless it is said below, a deep level stays put while those edges move, so its depth changes by that edge's shift.", "With r²SCAN+rVV10, VASP also relaxed the states that are stable or nearly so in a larger supercell, of 120 atoms whose images lie 16.9 Å apart, and corrected them likewise. That changed their energies by +0.31 eV at +5, +0.11 eV at +4, −0.03 eV at +3, −0.23 eV at +2, −0.31 eV at +1, −0.14 eV at 0, +1.01 eV at −1, −0.08 eV at −2 and +0.08 eV at −3. In that cell they and the perfect crystal were last relaxed with four k-points in place of one, which by itself changed their energies by up to 0.29 eV, except that a state with a trapped or a widely spread carrier kept one, and takes that change from a state without it. The results include those changes, while the structures and the relaxation that follows a capture are the first cell's. Any other charge takes the change of the nearest one that was repeated. Counting from the valence-band top, the first cell alone gave (+5/−3) at 0.34 eV.", "The level (+5/−3) takes more than one electron at once (negative U), and there the charge +4 lies 0.03 eV higher, +3 lies 0.01 eV higher, +2 lies 0.07 eV higher, +1 lies 0.03 eV higher, 0 lies 0.42 eV higher by a hydrogen-like estimate, −1 lies 0.61 eV higher by a hydrogen-like estimate and −2 lies 0.30 eV higher by a hydrogen-like estimate.", "At a charge of −3, it has 6 Bi at 2.71 to 2.77 Å, where Te had 6 Bi at 3.25 Å. At a charge of +5, it has 3 Te at 2.29 Å and 1 Sb at 2.29 Å, where Te had 6 Bi at 3.25 Å (of which 6 Bi are now 3.79 to 7.72 Å away), and lies 5.0 Å off the site, and one Sb atom has moved 0.9 Å off its site.", "At a charge of +3 it or the atoms near it can rearrange, but the best such structure that was found misses being stable by 0.01 eV where it comes nearest: it has 1 Sb at 2.30 Å and 3 Te at 2.31 Å, where Te had 6 Bi at 3.25 Å (of which 6 Bi are now 3.92 to 7.65 Å away), and lies 5.0 Å off the site, and one Sb atom has moved 1.1 Å off its site.", "These energies put the crystal 1 meV per atom above its competing phases of other formulas, which is within the functional's error, so it is taken as level with them, which narrows the chemical potentials' range or fixes them.", "At a charge of +5 the defect can capture an electron from the conduction-band bottom, which frees 0.36 eV. The atoms then move, by 4.2 amu^½ Å in mass-weighted distance, and give 0.11 eV to phonons, so the emission peaks at 0.25 eV. By the forces that set off that motion, the phonons' mean energy is 11 meV, and so the Huang–Rhys factor is 10. That makes the band 0.08 eV wide at half its height in the cold, and 0.18 eV at 300 K. The two states' parabolas cross 0.15 eV up, which is the classical barrier to capture without light. Any error in HSE06's gap passes into these energies. This capture is at the level (+5/+4), 0.34 eV above the valence-band top and 0.36 eV below the conduction-band bottom. That isn't among the levels above, since the state at a charge of +4 misses being stable by 0.03 eV where it comes nearest. In that state, with one unpaired electron and 64% of the atoms' spin on three Te and one Sb, it has 3 Te at 2.30 Å and 1 Sb at 2.30 Å, where Te had 6 Bi at 3.25 Å (of which 6 Bi are now 3.88 to 7.69 Å away), and lies 5.1 Å off the site, and one Sb atom has moved 1.0 Å off its site. Stiff modes rule the phonons' mean energy, so the Huang–Rhys factor is a lower bound. In our tests of an earlier version of this method in GaN, emission peaks were 0.15 to 0.9 eV too low, or 4 to 26% of its gap. This capture's relaxation rests on one k-point in the first supercell, and has no usable check on more. ", "At a charge of +5 the correction for the cell's size is −0.4 eV. It takes the charge as a point, and hasn't been tested here at so high a charge, so what rests on that state is less sure than usual.", "The chemical potentials rest on energies at 0 K in r²SCAN+rVV10, by our DFT code, of the elements, the host and any competing phases, each relaxed within its symmetry and searched for lower magnetic states in small cells. Those phases were picked from lists of known and predicted crystals by earlier calculations and learned potentials' estimates, so one may have been missed. Unmeasured cells that seem to be only the host with a little of the guest weren't counted.", "The potentials depend on a compound of which our lists have no measured structure. If it isn't really so stable, the defect would usually cost less.", "At a charge of +5 it has moved so far that it is really an interstitial beside a vacancy."], "on HSE06": ["Our DFT code then relaxed the perfect cell and nine of the defect's structures in HSE06, on the same lattice but without dispersion forces. The perfect cell's atoms moved by up to 0.04 Å, which gained 0.05 eV, and the defect's structures were given the same moves beforehand. The valence-band top and the gap of 0.72 eV are HSE06's by our DFT code for the crystal's own cell, whose atoms were relaxed likewise, but on a k-mesh and with its symmetry kept. That widened the gap by 0.02 eV.", "At each structure's end our DFT code searched for a lower electronic state, with the net spin free. The atoms were held in that search, so it can miss a state that is lower only once they have moved. For the states that count it found none more than 0.03 eV lower.", "With r²SCAN+rVV10, VASP also relaxed the states that are stable or nearly so in a larger supercell, of 120 atoms whose images lie 16.9 Å apart, and corrected them likewise. That changed their energies by +0.31 eV at +5, +0.11 eV at +4, −0.03 eV at +3, −0.23 eV at +2, −0.31 eV at +1, −0.14 eV at 0, +1.01 eV at −1, −0.08 eV at −2 and +0.08 eV at −3. In that cell they and the perfect crystal were last relaxed with four k-points in place of one, which by itself changed their energies by up to 0.29 eV, except that a state with a trapped or a widely spread carrier kept one, and takes that change from a state without it. HSE06 wasn't run in that cell, and its energies at those charges are given the same changes. Any other charge takes the change of the nearest one that was repeated.", "As the Fermi level rises through the gap, the defect's charge goes from +5 to +1, then −3. (+5/+1) lies 0.38 eV above the valence-band top and 0.34 eV below the conduction-band bottom. It takes more than one electron at once, but there the charge +4 lies 0.05 eV higher, +3 lies 0.02 eV higher and +2 lies 0.08 eV higher, so near that a negative U isn't shown. (+1/−3) lies 0.41 eV above the valence-band top and 0.31 eV below the conduction-band bottom. It takes more than one electron at once (negative U), and there the charge 0 lies 0.31 eV higher by a hydrogen-like estimate, −1 lies at most 0.62 eV higher (as +1 with free electrons) and −2 lies 0.40 eV higher by a hydrogen-like estimate.", "Counting from the valence-band top, the study from r²SCAN+rVV10's energies, in HSE06's gap of 0.70 eV on r²SCAN's structure, has (+5/−3) at 0.31 eV.", "At a charge of −3, it has 6 Bi at 2.69 to 2.75 Å, where Te had 6 Bi at 3.24 Å. At a charge of +1, it has 3 Te at 2.30 Å and 1 Sb at 2.32 Å, where Te had 6 Bi at 3.24 Å (of which 6 Bi are now 3.98 to 7.42 Å away), and lies 5.1 Å off the site, and one Sb atom has moved 1.3 Å off its site. At a charge of +5, it has 1 Sb at 2.27 Å and 3 Te at 2.28 Å, where Te had 6 Bi at 3.24 Å (of which 6 Bi are now 3.79 to 7.72 Å away), and lies 5.0 Å off the site, and one Sb atom has moved 0.9 Å off its site.", "At a charge of +3 it can rearrange, but the best such structure that was found misses being stable by 0.02 eV where it comes nearest: it has 1 Sb at 2.29 Å and 3 Te at 2.30 Å, where Te had 6 Bi at 3.24 Å (of which 6 Bi are now 3.93 to 7.61 Å away), and lies 5.1 Å off the site, and one Sb atom has moved 1.2 Å off its site.", "The defect's own relaxation in HSE06 gained 0.03 eV at +5, 0.04 eV at +4, 0.07 eV at +3, 0.08 eV at +2, 0.05 eV at +1, 0.04 eV at 0, 0.03 eV at −1, 0.03 eV at −2 and 0.01 eV at −3.", "The following capture's numbers are only for information, and aren't settled, since one of its two states isn't counted as stable. At a charge of +2 the defect can capture an electron from the conduction-band bottom, which frees 0.42 eV. The atoms then move, by 9.0 amu^½ Å in mass-weighted distance, and give 0.32 eV to phonons, so the emission peaks at 0.10 eV. By the forces that set off that motion, the phonons' mean energy is 7 meV, and so the Huang–Rhys factor is 44. That makes the band 0.12 eV wide at half its height in the cold, and 0.31 eV at 300 K. The two states' parabolas cross 0.01 eV up, which is the classical barrier to capture without light. Any error in HSE06's gap passes into these energies. This capture is at the level (+2/+1), 0.30 eV above the valence-band top and 0.42 eV below the conduction-band bottom. That isn't among the levels above, since the state at a charge of +2 misses being stable by 0.08 eV where it comes nearest. In that state, with one unpaired electron and 61% of the atoms' spin on four Bi and four Te, it has 3 Te at 2.30 Å and 1 Sb at 2.31 Å, where Te had 6 Bi at 3.24 Å (of which 6 Bi are now 3.97 to 7.62 Å away), and lies 5.1 Å off the site, and one Sb atom has moved 1.3 Å off its site.", "At a charge of +5 the correction for the cell's size is 0.6 eV. It takes the charge as a point, and hasn't been tested here at so high a charge, so what rests on that state is less sure than usual.", "At a charge of +1 and +5 it has moved so far that it is really an interstitial beside a vacancy."], "on DD-RSH-CAM": ["Our DFT code then relaxed the perfect cell and nine of the defect's structures in DD-RSH-CAM, on the same lattice but without dispersion forces. The perfect cell's atoms moved by up to 0.02 Å, which gained 0.01 eV, and the defect's structures were given the same moves beforehand. The valence-band top and the gap of 0.56 eV are DD-RSH-CAM's by our DFT code for the crystal's own cell, whose atoms were relaxed likewise, but on a k-mesh and with its symmetry kept. That hardly changed the gap. DD-RSH-CAM's share of exact exchange falls from 100% at short range to 4% at long range, which is the inverse of the crystal's electronic permittivity, and is half way between at 0.4 Å.", "At each structure's end our DFT code searched for a lower electronic state, with the net spin free. The atoms were held in that search, so it can miss a state that is lower only once they have moved. For the states that count it found none more than 0.03 eV lower.", "With r²SCAN+rVV10, VASP also relaxed the states that are stable or nearly so in a larger supercell, of 120 atoms whose images lie 16.9 Å apart, and corrected them likewise. That changed their energies by +0.31 eV at +5, +0.11 eV at +4, −0.03 eV at +3, −0.23 eV at +2, −0.31 eV at +1, −0.14 eV at 0, +1.01 eV at −1, −0.08 eV at −2 and +0.08 eV at −3. In that cell they and the perfect crystal were last relaxed with four k-points in place of one, which by itself changed their energies by up to 0.29 eV, except that a state with a trapped or a widely spread carrier kept one, and takes that change from a state without it. DD-RSH-CAM wasn't run in that cell, and its energies at those charges are given the same changes. Any other charge takes the change of the nearest one that was repeated.", "As the Fermi level rises through the gap, the defect's charge goes from +5 to +1, then −3. (+5/+1) lies 0.24 eV above the valence-band top and 0.32 eV below the conduction-band bottom. It takes more than one electron at once, but there the charge +4 lies 0.04 eV higher, +3 lies 0.00 eV higher and +2 lies 0.06 eV higher, so near that a negative U isn't shown. (+1/−3) lies 0.26 eV above the valence-band top and 0.30 eV below the conduction-band bottom. It takes more than one electron at once (negative U), and there the charge 0 lies 0.30 eV higher by a hydrogen-like estimate, −1 lies 0.51 eV higher by a hydrogen-like estimate and −2 lies 0.25 eV higher by a hydrogen-like estimate.", "Counting from the valence-band top, the study from r²SCAN+rVV10's energies, in HSE06's gap of 0.7 eV, has (+5/−3) at 0.31 eV. That puts (+5/−3) 0.39 eV below HSE06's conduction-band bottom.", "At a charge of −3, it has 6 Bi at 2.70 to 2.76 Å, where Te had 6 Bi at 3.25 Å. At a charge of +1, it has 3 Te at 2.31 Å and 1 Sb at 2.33 Å, where Te had 6 Bi at 3.25 Å (of which 6 Bi are now 3.98 to 7.41 Å away), and lies 5.1 Å off the site, and one Sb atom has moved 1.3 Å off its site. At a charge of +5, it has 1 Sb at 2.28 Å and 3 Te at 2.29 Å, where Te had 6 Bi at 3.25 Å (of which 6 Bi are now 3.80 to 7.73 Å away), and lies 5.0 Å off the site, and one Sb atom has moved 0.9 Å off its site.", "The defect's own relaxation in DD-RSH-CAM gained 0.02 eV at +5, 0.02 eV at +4, 0.03 eV at +3, 0.03 eV at +2, 0.02 eV at +1, 0.02 eV at 0, 0.02 eV at −1, 0.01 eV at −2 and 0.01 eV at −3.", "The following capture's numbers are only for information, and aren't settled, since one of its two states isn't counted as stable. At a charge of +5 the defect can capture an electron from the conduction-band bottom, which frees 0.28 eV. The atoms then move, by 4.4 amu^½ Å in mass-weighted distance, and give 0.11 eV to phonons, so the emission peaks at 0.17 eV. By the forces that set off that motion, the phonons' mean energy is 10 meV, and so the Huang–Rhys factor is 11. That makes the band 0.08 eV wide at half its height in the cold, and 0.18 eV at 300 K. The two states' parabolas cross 0.07 eV up, which is the classical barrier to capture without light. Any error in DD-RSH-CAM's gap passes into these energies. This capture is at the level (+5/+4), 0.28 eV above the valence-band top and 0.28 eV below the conduction-band bottom. That isn't among the levels above, since the state at a charge of +4 misses being stable by 0.04 eV where it comes nearest. In that state, with one unpaired electron and 58% of the atoms' spin on three Te and one Sb, it has 1 Sb at 2.29 Å and 3 Te at 2.29 Å, where Te had 6 Bi at 3.25 Å (of which 6 Bi are now 3.89 to 7.67 Å away), and lies 5.1 Å off the site, and one Sb atom has moved 1.0 Å off its site.", "That near the valence-band top, and at so high a charge, (+5/+1) may not lie in the gap at all, given the error of the correction for the cell's size. That near the conduction-band bottom, and at so high a charge, (+1/−3) may not lie in the gap at all, given the error of the correction for the cell's size. At a charge of +5 the correction for the cell's size is 0.6 eV. It takes the charge as a point, and hasn't been tested here at so high a charge, so what rests on that state is less sure than usual.", "At a charge of +1 and +5 it has moved so far that it is really an interstitial beside a vacancy."]}, "run_times": ["HSE06 single point, with a search for lower states, in our DFT code, 2 runs (60 atoms): 122 to 326 s each on 8 vCPUs (AMD EPYC).", "HSE06 relaxation, with a search for lower states, in our DFT code, 10 runs (60 atoms): 391 to 3,800 s each on 8 vCPUs (AMD EPYC, Intel Xeon).", "HSE06 band edges of the host in our DFT code (20 atoms): 23 s on 16 vCPUs (AMD EPYC).", "HSE06 relaxation of the host's own cell in our DFT code (20 atoms): 63 s on 8 vCPUs (AMD EPYC).", "HSE06 band edges of the host in our DFT code (20 atoms): 155 s on 8 vCPUs (Intel Xeon).", "DD-RSH-CAM single point, with a search for lower states, in our DFT code, 2 runs (60 atoms): 355 to 401 s each on 8 vCPUs (AMD EPYC).", "DD-RSH-CAM relaxation, with a search for lower states, in our DFT code, 10 runs (60 atoms): 328 to 5,164 s each on 8 vCPUs (AMD EPYC, Intel Xeon).", "DD-RSH-CAM band edges of the host in our DFT code (20 atoms): 44 s on 16 vCPUs (AMD EPYC).", "DD-RSH-CAM relaxation of the host's own cell in our DFT code (20 atoms): 223 s on 8 vCPUs (Intel Xeon).", "DD-RSH-CAM band edges of the host in our DFT code (20 atoms): 134 s on 8 vCPUs (Intel Xeon).", "HSE06 single point of a reference in our DFT code, 2 runs (3 to 12 atoms): 18 to 22 s each on 8 vCPUs (AMD EPYC).", "r²SCAN+rVV10 single point, with a search for lower states, in our DFT code, 3 runs (60 atoms): 48 to 87 s each on 8 vCPUs (AMD EPYC).", "r²SCAN+rVV10 single point of a reference in our DFT code, 2 runs (3 to 12 atoms): 3 to 5 s each on 8 vCPUs (AMD EPYC)."]}